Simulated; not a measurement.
{"formula": "CoNi", "space_group": "Pmma", "property": "orbital make-up of the electronic states", "method": {"name": "r²SCAN, with Löwdin's projections of the states", "program": "our DFT code", "known_error": "In our tests on 61 crystals, our DFT code and VASP agreed within 0.05 eV on a centre and 1 point on a share nine times in ten, but another choice of orbitals often changes a share by 10 to 60% of itself, and typically moves a centre by 0.1 eV, or by 0.3 for an early metal's d and 0.7 for a metal's p."}, "notes": ["Our DFT code projects the states on free atoms' orbitals, made orthogonal by Löwdin's method, and our own script averages over energy, so counts and shares are approximate.", "A shell's centre is the mean energy of the middle 80% of its filled states, over all its element's atoms, and its marks are the means around their 10% and 90% points. Its count includes its share of the bonds, so a formally empty shell has one too.", "Energies are from the Fermi level, and states are counted down to −12 eV. A shell may have gaps between its marks, so its centre is a mean and needn't be a level. Weight in a distant band can pull a mark far out, and the centre too.", "Densities of states are of both spins, and are converged to about 5%, except beside narrow peaks and in dips. Those at the Fermi level are averaged over about 0.1 eV, so beside a steep edge they take in its tail.", "The rest of the states lies in shells that aren't named, such as most elements' outer s, or in no orbital, as between the atoms. Most metals' empty p shells aren't projected on, so their neighbours' counts and shares take in part of that weight.", "The remaining notes are on the crystal's structure and ground state.", "r²SCAN can give a metal moments that are too large, or that the real one lacks, and can choose the wrong order."], "structure": {"cell": {"a": 4.007, "b": 2.437, "c": 4.353}, "sites": [["Co", "2e", 0.25, 0, 0.1585], ["Ni", "2f", 0.25, 0.5, 0.6584]], "relaxed_in": "r²SCAN", "starting_structure": "a calculated one from the Alexandria database"}, "values": {"filled_shells": {"Co 3d": {"electrons_per_atom": 7.7, "centre_eV": -3.15, "lower_mark_eV": -5.2, "upper_mark_eV": -1.1}, "Ni 3d": {"electrons_per_atom": 8.8, "centre_eV": -2.54, "lower_mark_eV": -4.6, "upper_mark_eV": -1.1}}, "states_at_the_fermi_level_per_eV_per_atom": 0.55, "mean_states_per_eV_per_atom_in_ranges_from_the_fermi_level": {"−1.5 to 0 eV": 1.05, "−0.3 to 0 eV": 0.5, "0 to 0.3 eV": 0.84, "0 to 1.5 eV": 1.01}, "shares_at_the_fermi_level_percent": {"Co 3d": 46, "Ni 3d": 38, "the rest": 16}, "states_at_the_fermi_level_per_eV_per_atom_of_its_element": {"Co 3d": 0.5, "Ni 3d": 0.41}}, "ground_state": {"method": "r²SCAN", "program": "our DFT code", "energy_above_hull_meV_per_atom": 0, "magnetic_order": "ferromagnetic"}, "notes_on_the_results": {"notes": ["Within 1.5 eV of the Fermi level the density of states, per eV and atom and averaged over about 0.1 eV, is highest (2.97) at the lower end of that range. Within 1.5 eV of the Fermi level it is lowest (0.34) at the upper end of that range."]}, "run_times": {"this_property": ["Our DFT code, r²SCAN single point with density of states (4 atoms, 1,008 k-points, 6,480-point k-mesh for the density of states, spin-polarised): 58 s on 16 vCPUs (Intel Xeon)."]}}